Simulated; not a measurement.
{"formula": "ScHfWO6", "space_group": "P4_2nm", "property": "band gap", "method": {"name": "HSE06, without phonons or spin–orbit coupling", "program": "dft", "known_error": "In our one test on a magnet of a 4d or 5d metal HSE06's gap was about 2 eV wider than the measured one, and in 44 magnetic insulators of 3d metals it missed by 0.7 eV on average."}, "notes": ["Those differ slightly, which adds to the error of any difference between the runs, and can by itself fail a check.", "Whether the gap is direct is judged in the zone of the magnetic cell, which is twice as large as the crystal's primitive cell and folds its bands.", "Spin–orbit coupling, which is left out, may change this gap.", "An atomic sphere holds only a third to three quarters of a 4d or 5d ion's spin.", "The remaining notes are on the crystal's structure and ground state.", "The gap in r²SCAN+U may be too narrow, but a U on Mo or W can also open a gap in a crystal that is really a metal.", "The magnetic orders were compared without spin–orbit coupling, which is strong on W, and can change which is lowest.", "r²SCAN+U can choose the wrong magnetic order, or give one to a crystal that really has none.", "A U can give moments to a compound with one d electron that really has none, as it does the metal SrVO₃, and VO₂, whose ions really pair."], "caution": "Some of these results are doubtful; see the notes after them.", "values": {"band_gap_eV": 1.91, "gap_type": "direct", "least_direct_gap_eV": 1.91, "band_gap_with_spin_orbit_eV": null, "sizes_of_the_largest_moments_within_atomic_spheres_μB": {"W": 0.43}}, "structure": {"cell": {"a": 4.743, "c": 9.585}, "sites": [["Sc", "2a", 0, 0, 0], ["Hf", "2a", 0, 0, 0.3393], ["W", "2a", 0, 0, 0.67], ["O", "4c", 0.1912, 0.1912, 0.5079], ["O", "4c", 0.1934, 0.1934, 0.8303], ["O", "4c", 0.2123, 0.2123, 0.1732]], "relaxed_in": "r²SCAN+U (U = 3 eV on W)", "starting_structure": "a calculated one from the Alexandria database"}, "ground_state": {"method": "r²SCAN+U", "program": "dft", "energy_above_hull_meV_per_atom": 33, "band_gap_eV": 2.0, "band_gap_with_spin_orbit_eV": 1.97, "magnetic_order": "antiferromagnetic"}, "notes_on_the_results": {"notes": ["HSE06 can hold up moments and open a false gap in a compound of a 4d or 5d metal that is really a metal, as many ruthenates and molybdates are.", "HSE06 with spin–orbit coupling isn't set up here for magnets. The change that the coupling makes in r²SCAN+U would leave a gap of 1.88 eV, but what it does to this partly filled shell there needn't hold in HSE06."]}, "run_times": {"this_property": ["HSE06 single point with band energies (36 atoms, 45 k-points, bands at 10 k-points, spin-polarised): 4.2 min on 32 vCPUs (AMD EPYC).", "PBEsol+U single point, 2 runs (36 atoms, 12 k-points, spin-polarised): 24 to 36 s each on 4 vCPUs (AMD EPYC).", "PBEsol+U search for the lowest filling of the orbitals (36 atoms, 12 k-points, spin-polarised, light settings): 68 s on 16 vCPUs (AMD EPYC).", "HSE06 single point with band energies (36 atoms, 45 k-points, bands at 10 k-points, spin-polarised): 21 min on 32 vCPUs (AMD EPYC).", "Together these used 14 vCPU-hours."]}}